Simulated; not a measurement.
{"formula": "WCo2Rh", "space_group": "Amm2", "property": "altermagnetism and spin splitting", "method": {"name": "r²SCAN", "program": "dft", "known_error": "Its classing of a given order agreed with a second analysis for all 137 antiferromagnets in our tests, so it is as sure as the calculated order and structure."}, "notes": ["The values leave out spin–orbit coupling.", "The remaining notes are on the crystal's structure and ground state.", "r²SCAN puts the magnetic metals Cr, Fe and Co too low in energy beside many of their compounds, so one that has been made can seem unstable, most of all where that element is among its competing phases.", "r²SCAN can give a metal moments that are too large, or that the real one lacks, and can choose the wrong order."], "structure": {"cell": {"a": 4.219, "b": 5.251, "c": 9.073}, "sites": [["W", "2a", 0, 0, 0], ["W", "2b", 0.5, 0, 0.3419], ["Co", "2a", 0, 0, 0.5077], ["Co", "2b", 0.5, 0, 0.838], ["Co", "4d", 0, 0.2478, 0.7603], ["Rh", "4e", 0.5, 0.2453, 0.5928]], "relaxed_in": "r²SCAN", "starting_structure": "a calculated one from the Open Quantum Materials Database"}, "values": {"is_altermagnet": false, "largest_spin_moment_within_a_sphere_μB": 1.47}, "ground_state": {"method": "r²SCAN", "program": "dft", "energy_above_hull_meV_per_atom": 90, "magnetic_order": "antiferromagnetic"}, "notes_on_the_results": {"notes": ["In the calculated order, spins are parallel out to 2.58 Å, and opposed in all of the Co1–Co3 pairs at 2.61 Å and in none at 2.64 Å. An element's sites are numbered as they come in the structure. The real crystal's pattern can be another.", "It isn't an altermagnet, since a translation takes one spin's atoms to the other's, which makes the two spins' bands the same at every k-point. None of the orders that were searched is one."]}}